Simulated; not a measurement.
{"what": "the C 1s and Si 2p XPS lines at a defect", "defect": "a dangling bond on C, backed by three Si", "place": "0.9 Å into the 4H-SiC from interface 2, 4H-SiC(11-20) under SiO₂", "stack": "SiO₂ on 4H-SiC(11-20)", "series": ["XPS lines: the dangling bonds of one stack, in a stack of SiO₂ on 4H-SiC(11-20)"], "model": "The clean cell has 247 atoms and is 10.7 × 10.1 Å in the plane. It repeats 15 Å of 4H-SiC and 11 Å of amorphous SiO₂, with no vacuum. In the plane the 4H-SiC has r²SCAN's lattice constant (a = 3.078 Å). The film is one small, fully bonded network of about 2.2 g/cm³, which stands in for the glass. Interface 1 has seven Si–O, four C–Si and three C–O bonds to the film. Interface 2 has seven Si–O, five C–Si and two C–O bonds to the film. The cell is one of 48 networks that were annealed by switching bonds under a model of springs, with four H atoms on chosen sorts of site. The learned potential PET-MAD relaxed the lowest, and r²SCAN chose among eight for a low energy, a clean gap, a small field in the channel and a usual density. The cell was aged until 47 anneals and pushes with PET-MAD proposed nothing that r²SCAN put 0.01 eV lower. r²SCAN then relaxed its atoms and its period. A real interface has many local structures, and this is only one.", "method": "XPS binding energies by ΔSCF in VASP 6.6.1, with plane waves to 420 eV and PAW potentials, in the screened hybrid HSE06, the meta-GGA r²SCAN and the GGA PBEsol, each self-consistent. A binding energy is the total energy with one core electron taken from one atom, less the ground state's, with the atoms held. The valence electrons relax about the hole. The hole is spherical and has no spin, and the other core electrons are frozen, so there are no multiplets, spin–orbit splittings, satellites or widths. The structures were relaxed beforehand in our DFT code's HSE06. The runs have the one k-point (¼, ¼, ¼). The electron leaves the cell, and the hole's periodic images are removed by this study's own solution of Komsa and Pasquarello's model, with the layers' calculated optical permittivities. That leaves a lone hole at its nearest interface, with the thick layer on each side going on for ever, and with any layer of under 8.5 Å between them as it is. No layer has free carriers. The defect has the lowest form that a search found near its site, from starts that were built by rule or proposed by learned potentials. It's named as it was built, and its bonds show what it became. Only a few of the added and near atoms have a hole. Most near ones were picked for a bond to an added atom or for the largest change of their potential in our DFT code, so they aren't typical. Each charge has the spin that a search for lower electronic states found in our DFT code, and keeps it with the hole. Of the charges that stayed at the defect, those given are up to three that HSE06 has lowest as the Fermi level crosses the gap of 4H-SiC, with the one at its top, and the neutral one of a bare O vacancy. None under −4 was tried, and those over +4 only for some impurities and added protons. The defect's own images are removed by that model too, with static permittivities, and its cell is lined up with the clean stack at the far atoms. The PAW files are C, H, O and Si_GW. VASP's warning from BRMIX comes once, as a charged cell's run starts from neutral atoms' densities, and is harmless there. Where mixing didn't settle, a run went on by direct minimisation, and any error from FEXCP is that first try's.", "known_errors": "Against measurements, this study's HSE06 values (r²SCAN's at metals) were off on average by 0.32 eV (28.4%) in 55 shifts of atoms at interfaces or defects (with the right sign in 50 of the 51 of 0.3 eV or more), 0.33 eV (12.1%) in 16 shifts between layers (with the right sign in 16 of the 16 of 0.3 eV or more) and 0.42 eV (42% of a typical shift of 1 eV) in 38 lines counted from another element's or from a metal's Fermi level. Our marks are 25% with nine right signs in ten for each of the first two groups, and 0.5 eV for the third. By those, the first misses. Without GeO₂'s values, whose miss led us to change Ge's PAW file, the first group was 0.29 eV (26.6%) off, and the first misses. 49 more measured values have no calculated one. A measured peak's assignment to a bonding is itself often inferred, and some were measured on another shell, as Ga's and Ge's 3d. Of the shifts in the first two groups, Si's 36 were 0.20 eV (10.8%) off. As a test of the frozen core, HSE06's shifts between gas molecules were set against all-electron ΔSCF in PySCF: C 1s was, on average over 6 shifts, 0.09 eV (2%) off, mostly too large; Si 2p was, on average over 5 shifts, 0.26 eV (12%) too large. In r²SCAN, a cell of twice the area moved six shifts in three clean stacks by up to 0.04 eV (4% of a shift of 1 eV), and a 4 × 4 mesh of k-points by up to 0.01. A shift between two layers includes this model's interface dipole. Its error can only be judged from the band offsets, which have the functional's own error too. Over this study's defects the size checks average 0.02, 0.03 and 0.07 eV at charges 0, ±1 and ±2 (about 9, 3 and 6% of the initial-state changes), though far-reaching forms have none. At ±3 and ±4, where few have one, the correction for the defect's images averages 0.4 eV (25%). No higher charge has one, so those are the least sure. ", "notes": ["An unpaired electron splits the lines of the atoms that it lies on, and the values are of the mean.", "No value is given where it wasn't run, as r²SCAN's hole had drawn electrons into an empty level. That is so in HSE06 for C2 in charge 0.", "No value is given where the hole pulls an empty level under the filled ones, and draws electrons into it, which sudden photoemission need not do. That is so in r²SCAN and PBEsol for C2 in charge 0.", "No value is given where the far atoms' levels don't move as a lone hole would move them, so that its images can't be removed. That is so in PBEsol for Si1 in charge 0."], "conventions": "A shift is positive where the binding energy is higher, and counts from a layer's mean line in the clean stack: C 1s and Si 2p from that of the 4H-SiC. A mean line is that of the layer's regular inner atoms, with their mean initial state and the mean screening of up to three of them. A shift's initial-state part is that of the core's Kohn–Sham level in the ground state, and its final-state part is the rest, which comes from how the hole is screened. Each binding energy is calculated as a difference from the same line in a gas, and put on an absolute scale by the measured C 1s at 290.91 eV in CH₄ (as given in Huang, J. Chem. Theory Comput., 20, 7990, 2024) and Si 2p at 107.3 eV in SiH₄ (as given in Ozaki, arXiv:1607.05544, 2016). A shift uses no measured value. The valence edge of 4H-SiC is its bulk's, at the layer's middle in the clean stack, in each functional's own bands, and a crystal's includes spin–orbit coupling. Its distance from this cell's last filled level is our DFT code's, with r²SCAN's for PBEsol. A measurement from the Fermi level is higher by that level's height over the edge. An IAO charge is an atom's charge in our DFT code's intrinsic atomic orbitals, in HSE06, without the hole. Atoms keep their numbers in the clean stack. A depth counts from the plane that divides two layers, which an interface's own atoms can lie on either side of. Both interfaces are 4H-SiC(11-20) under SiO₂. Added atoms follow the last. A change is an atom's binding energy with the defect, less its own in the clean stack. Places in Å count from the defect's centre, with z across the layers. A size check is what a cell of twice the area, relaxed again, would add to a line's initial-state part, going by the potential at that atom in our DFT code's HSE06. The values don't include it.", "mean_lines_of_the_clean_stack": [{"line": "Si 2p", "layer": "4H-SiC", "inner_atoms": 48, "of_which_a_hole_counts_in_the_mean": 1, "shift_eV": "the zero", "Si 2p binding energy from the valence edge of 4H-SiC, eV": {"HSE06": 99.23, "r²SCAN": 99.61, "PBEsol": 99.81}, "standard_deviation_of_their_initial_state_shifts_in_PBEsol_eV": 0.04, "slope_of_the_layer's_initial_state_shifts_along_z_in_PBEsol_eV_per_nm": -0.04, "part of the line that is screening by the other layers, in the continuum model, eV": 0.04}, {"line": "C 1s", "layer": "4H-SiC", "inner_atoms": 48, "of_which_a_hole_counts_in_the_mean": 1, "shift_eV": "the zero", "C 1s binding energy from the valence edge of 4H-SiC, eV": {"HSE06": 281.5, "r²SCAN": 281.83, "PBEsol": 282.27}, "standard_deviation_of_their_initial_state_shifts_in_PBEsol_eV": 0.05, "slope_of_the_layer's_initial_state_shifts_along_z_in_PBEsol_eV_per_nm": -0.04, "part of the line that is screening by the other layers, in the continuum model, eV": 0.04}, {"line": "Si 2p", "layer": "amorphous SiO₂", "inner_atoms": 14, "of_which_a_hole_counts_in_the_mean": 3, "shift_eV": {"HSE06": 2.46, "r²SCAN": 2.53, "PBEsol": 2.36}, "Si 2p binding energy from the valence edge of 4H-SiC, eV": {"HSE06": 101.69, "r²SCAN": 102.14, "PBEsol": 102.17}, "standard_deviation_of_their_initial_state_shifts_in_PBEsol_eV": 0.17, "slope_of_the_layer's_initial_state_shifts_along_z_in_PBEsol_eV_per_nm": -0.17, "part of the line that is screening by the other layers, in the continuum model, eV": -0.17}], "the_same_atoms_in_the_clean_stack": [{"atom": "C2", "place": "0.8 Å into the 4H-SiC from interface 2", "bonds_angstrom": {"H163": 1.092, "Si11": 1.865, "Si1": 1.898, "Si17": 1.903}, "iao_charge": -1.02, "C 1s shift, eV": {"HSE06": 0.32, "r²SCAN": 0.36, "PBEsol": 0.29}, "parts_of_PBEsol's_shift_eV": {"initial_state": -0.11, "final_state": 0.4}}, {"atom": "Si1", "place": "0.8 Å into the 4H-SiC from interface 2", "bonds_angstrom": {"O247": 1.649, "C20": 1.838, "C8": 1.896, "C2": 1.898}, "iao_charge": 1.27, "Si 2p shift, eV": {"HSE06": 0.58, "r²SCAN": 0.6, "PBEsol": 0.54}, "parts_of_PBEsol's_shift_eV": {"initial_state": 0.21, "final_state": 0.33}}], "with_the_defect": [{"charge": "0", "net_spin_moment_mu_B": 1, "hirshfeld_spins_in_dft's_HSE06": {"C2": 0.61}, "Fermi levels at which our DFT code's HSE06 has it lowest of the charges that stayed at the defect, in eV over the valence edge of 4H-SiC where that layer comes nearest, in a gap of 3.13 eV": [0.0, 1.93], "place": "0.9 Å into the 4H-SiC from interface 2", "atoms_with_a_hole": [{"atom": "C2", "which": "0.0 Å from the defect's centre", "place": "0.9 Å into the 4H-SiC from interface 2", "bonds_angstrom": {"Si11": 1.849, "Si1": 1.872, "Si17": 1.878}, "bond_angles_degrees": [111, 112, 123], "iao_charge": -0.84, "size_check_eV": 0.0}, {"atom": "Si1", "which": "1.9 Å from the defect's centre", "place": "0.8 Å into the 4H-SiC from interface 2", "bonds_angstrom": {"O247": 1.645, "C20": 1.842, "C2": 1.872, "C8": 1.887}, "iao_charge": 1.27, "Si 2p shift, eV": {"HSE06": 0.55, "r²SCAN": 0.55}, "change_eV": {"HSE06": -0.03, "r²SCAN": -0.05}, "size_check_eV": 0.0}], "near_atoms_angstrom": {"C2": [0.0, 0.0, 0.0], "Si11": [-1.62, 0.89, -0.12], "Si1": [0.15, -1.86, -0.13], "Si17": [1.05, 0.69, 1.4], "C30": [-2.51, 0.15, 1.37], "C20": [-0.76, -2.43, 1.37], "O192": [0.86, -0.99, -2.62], "C34": [0.14, 0.09, 2.93], "O239": [-2.62, 0.58, -1.35], "O247": [-0.57, -2.62, -1.39], "C8": [1.95, -2.4, -0.31], "C22": [2.81, 0.08, 1.35], "C12": [-1.49, 2.75, -0.16], "C18": [1.11, 2.56, 1.48], "O202": [1.14, 2.65, -1.32], "Si5": [0.3, 3.19, -0.01], "Si165": [2.28, -1.37, -1.89]}, "PBEsol's initial-state changes of the near atoms' lines, with no hole, eV": {"C2 1s": 0.55, "Si11 2p": 0.01, "Si1 2p": -0.05, "Si17 2p": -0.05, "C30 1s": 0.09, "C20 1s": 0.04, "O192 1s": 0.01, "C34 1s": 0.04, "O239 1s": 0.01, "O247 1s": -0.01, "C8 1s": 0.0, "C22 1s": -0.02, "C12 1s": 0.01, "C18 1s": -0.01, "O202 1s": -0.05, "Si5 2p": -0.02, "Si165 2p": -0.03}}, {"charge": "−1", "net_spin_moment_mu_B": 0, "Fermi levels at which our DFT code's HSE06 has it lowest of the charges that stayed at the defect, in eV over the valence edge of 4H-SiC where that layer comes nearest, in a gap of 3.13 eV": [1.94, 3.13], "place": "0.8 Å into the 4H-SiC from interface 2", "atoms_with_a_hole": [{"atom": "C2", "which": "0.0 Å from the defect's centre", "place": "0.8 Å into the 4H-SiC from interface 2", "bonds_angstrom": {"Si11": 1.791, "Si17": 1.806, "Si1": 1.808}, "bond_angles_degrees": [109, 109, 119], "iao_charge": -1.22, "C 1s shift, eV": {"HSE06": -2.05, "r²SCAN": -2.0, "PBEsol": -1.86}, "parts_of_PBEsol's_shift_eV": {"initial_state": -1.85, "final_state": -0.01}, "change_eV": {"HSE06": -2.37, "r²SCAN": -2.36, "PBEsol": -2.15}, "parts_of_PBEsol's_change_eV": {"initial_state": -1.74, "final_state": -0.41}, "size_check_eV": 0.01}, {"atom": "Si1", "which": "1.8 Å from the defect's centre", "place": "0.8 Å into the 4H-SiC from interface 2", "bonds_angstrom": {"O247": 1.665, "C2": 1.808, "C20": 1.861, "C8": 1.916}, "iao_charge": 1.25, "Si 2p shift, eV": {"HSE06": -0.45, "r²SCAN": -0.42, "PBEsol": -0.39}, "parts_of_PBEsol's_shift_eV": {"initial_state": -0.68, "final_state": 0.29}, "change_eV": {"HSE06": -1.03, "r²SCAN": -1.02, "PBEsol": -0.94}, "parts_of_PBEsol's_change_eV": {"initial_state": -0.89, "final_state": -0.05}, "size_check_eV": 0.0}], "near_atoms_angstrom": {"C2": [0.0, 0.0, 0.0], "Si11": [-1.6, 0.8, -0.04], "Si17": [0.95, 0.62, 1.41], "Si1": [0.08, -1.81, -0.03], "C30": [-2.58, 0.1, 1.46], "O192": [0.84, -1.07, -2.65], "O239": [-2.67, 0.51, -1.24], "O247": [-0.62, -2.62, -1.3], "C20": [-0.82, -2.49, 1.45], "C34": [0.09, 0.04, 3.01], "C8": [1.88, -2.43, -0.23], "C22": [2.75, 0.03, 1.43], "C12": [-1.55, 2.69, -0.08], "C18": [1.05, 2.5, 1.55], "Si5": [0.24, 3.13, 0.06], "O202": [1.08, 2.66, -1.27], "Si165": [2.22, -1.4, -1.81]}, "PBEsol's initial-state changes of the near atoms' lines, with no hole, eV": {"C2 1s": -1.74, "Si11 2p": -0.83, "Si17 2p": -0.87, "Si1 2p": -0.89, "C30 1s": -0.6, "O192 1s": -0.71, "O239 1s": -0.61, "O247 1s": -0.63, "C20 1s": -0.59, "C34 1s": -0.61, "C8 1s": -0.57, "C22 1s": -0.54, "C12 1s": -0.53, "C18 1s": -0.52, "Si5 2p": -0.5, "O202 1s": -0.63, "Si165 2p": -0.57}}], "agreement_of_the_functionals_on_the_changes": {"margin": 0.1, "all methods": {"on_each_atom's_sign": {"agree": 2, "disagree": 0, "too_close_to_tell": 1}, "on_each_pair's_order": {"agree": 3, "disagree": 0}}, "r²SCAN against HSE06": {"on_each_atom's_sign": {"agree": 2, "disagree": 0, "too_close_to_tell": 1}, "on_each_pair's_order": {"agree": 3, "disagree": 0}, "mean_difference": 0.0, "mean_absolute_difference_as_percent_of_the_mean_size": 1.2, "mean_absolute_difference_in_changes_between_atoms_as_percent_of_their_mean_size": 1.3}, "PBEsol against HSE06": {"on_each_atom's_sign": {"agree": 2, "disagree": 0}, "on_each_pair's_order": {"agree": 1, "disagree": 0}, "mean_difference": 0.155, "mean_absolute_difference_as_percent_of_the_mean_size": 9.1, "mean_absolute_difference_in_changes_between_atoms_as_percent_of_their_mean_size": 9.7}}, "median minutes for one hole on 32 CPUs, with each functional starting from the last one's orbitals": {"PBEsol": 2.7, "r²SCAN": 3.7, "HSE06": 16.2}, "run_times": ["single points of the ground state in VASP, in PBEsol, then r²SCAN, then HSE06, 3 runs (246 to 247 atoms): 1,082 to 3,793 s each on 32 vCPUs (AMD EPYC).", "single points with a core hole in VASP, in PBEsol, then r²SCAN, then HSE06, 10 runs (246 to 247 atoms): 1,131 to 1,668 s each on 32 vCPUs (AMD EPYC, Intel Xeon).", "single points with a core hole in VASP, in PBEsol, then r²SCAN (246 atoms): 712 s on 32 vCPUs (AMD EPYC)."]}